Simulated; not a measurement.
{"material": "SrPd2Sb2", "space_group": "P4/nmm (129)", "method": "Plane-wave PAW DFT in our DFT code, on a perfect, fully ordered crystal, which may really be disordered, or stable only at another pressure or temperature. The main method, r²SCAN, relaxed it at 0 K within its space group, and searched its primitive cell for a lower electronic or magnetic state. Its Fermi surface is in r²SCAN, PBEsol, LAK (the meta-GGA of Lebeda, Aschebrock and Kümmel), HSE06 and r²SCAN with spin–orbit coupling, all from that structure and any moments, with no further search. Spin–orbit coupling is left out unless it's named. The interpolated bands were cut into sheets at a row of energies, for a thermal mean at 295 K, and Chambers's formula was summed over the electrons' semiclassical orbits on them, without magnetic breakdown. Except in any section on phonons, the scattering isn't calculated. Every state is assumed to have either the same mean free path λ or the same relaxation time, whose size then cancels from the weak-field Hall coefficient. In r²SCAN, PBEsol, LAK, HSE06 and r²SCAN with spin–orbit coupling the sheets are the program's coarser ones, since the run with the usual ones failed. The Hall tensors for assumed scattering in r²SCAN, PBEsol, LAK, HSE06 and r²SCAN with spin–orbit coupling, at 295 K, and any bands' parts of them, come instead from further runs, in which our own code summed the weak-field limit of Chambers's formula over the sheets' triangles, with no orbits. Those sheets were cut at the usual accuracy, though in HSE06 without the program's optional refinement.", "definitions": "The Hall tensor R is that of E = (R B) × J, and is negative for electrons. Its mean is a third of its trace. The Hall density is 1/|eR|, from that mean, and counts the carriers only for a single round pocket. ρλ is the resistivity times an equal path, and its mean is that of the mean conductivity. The Hall mobility is the size of the mean R over the mean resistivity, so in an anisotropic metal it mixes directions. It's left out where the anisotropy is extreme, or puts it above the mobility for every choice of axes. The ballistic conductance is per area of the named plane. x lies along a, y in the plane of a and b, and z at right angles to both.", "tests": "Our tests, as shares of a Hall tensor's largest component (or of 0.5e-10 m³/C, if that is more), for assumed scattering: in the main method, finer meshes and sheets moved about 4,000 metals' tensors at 0 K by a median 0.3%, about one in 100 by over 10%, and the worst by 56%. Our own sum over the triangles stands in for the orbits where the usual sheets failed, where ρλ differs over tenfold between directions, or where the tensors at 0 and 295 K lie very far apart. In PBEsol, VASP with BoltzTraP2 repeated 131 cells of up to 8 atoms within a median 2.5% for equal paths and 5% for equal times, though a tenth were over about 20% off, and the worst 73%. The finer settings moved the mean transverse magnetoresistance at 100 T nm by a median 0.3% of itself and up to 20%, where it's over 0.001%. HSE06's k-mesh is twice as coarse as the others', and neither it nor the phonons' meshes were tested.", "lab_check": "Our Hall coefficients missed their lab check, which was fixed beforehand for equal paths. In 15 nonmagnetic compounds at room temperature, two of them silicides and none an aluminide, the main method's differed from the measured ones by a median 59%, with one sign wrong, and 5 of 14 elements' signs were wrong too. For equal times the compounds' differed by 57%, with no sign wrong. With the phonons' own scattering they differed by 39%, with no sign wrong, in the 14 that gave a value. Most of the measurements are of films or were read off figures, and three doubtful ones were left out. Other studies of three of our worst misses, which we looked for only afterwards, differ from those used by up to tenfold and lie nearer to ours, so these figures may overstate our errors up to twofold.", "series": ["Crystals in P4/nmm with 2+2 Pd, 2+2 Sb and 2 X in the primitive cell: Hall coefficients"], "doubts": ["Some of these results are doubtful; see the notes after them."], "with_the_phonons'_scattering": "Its phonons weren't calculated, so its stability is unchecked too.", "Hall_coefficient_at_295_K_for_assumed_scattering_1e-10_m3_C": {"r²SCAN": {"equal_mean_free_paths": {"field along a": 3.1, "field along c": -1.93, "mean": 1.43}, "equal_relaxation_times": {"field along a": 3.98, "field along c": -1.99, "mean": 1.99}}, "PBEsol": {"equal_mean_free_paths": {"field along a": 3.69, "field along c": -1.66, "mean": 1.91}, "equal_relaxation_times": {"field along a": 5.33, "field along c": -1.95, "mean": 2.91}}, "LAK": {"equal_mean_free_paths": {"field along a": 2.96, "field along c": -2.07, "mean": 1.28}, "equal_relaxation_times": {"field along a": 2.62, "field along c": -1.88, "mean": 1.12}}, "HSE06": {"equal_mean_free_paths": {"field along a": 1.95, "field along c": -1.83, "mean": 0.691}, "equal_relaxation_times": {"field along a": 1.09, "field along c": -1.82, "mean": 0.12}}, "r²SCAN with spin–orbit coupling": {"equal_mean_free_paths": {"field along a": 2.35, "field along c": -1.77, "mean": 0.98}, "equal_relaxation_times": {"field along a": 4.38, "field along c": -1.56, "mean": 2.4}}}, "its_mean_for_equal_paths": {"sign": "All 5 methods with a value have it positive, though they share that assumption.", "range_across_methods_1e-10_m3_C": 1.22, "as_percent_of_their_mean_size": 97.0}, "from_that_mean": {"r²SCAN": {"sign": "as of holes", "Hall_density_1e22_per_cm3": 4.37, "Hall_density_per_atom": 1.03, "Hall_mobility_for_each_nm_of_path_cm2_V_s": 0.761}, "PBEsol": {"sign": "as of holes", "Hall_density_1e22_per_cm3": 3.27, "Hall_density_per_atom": 0.768, "Hall_mobility_for_each_nm_of_path_cm2_V_s": 1.02}, "LAK": {"sign": "as of holes", "Hall_density_1e22_per_cm3": 4.87, "Hall_density_per_atom": 1.14, "Hall_mobility_for_each_nm_of_path_cm2_V_s": 0.697}, "HSE06": {"sign": "as of holes", "Hall_density_1e22_per_cm3": 9.04, "Hall_density_per_atom": 2.12, "Hall_mobility_for_each_nm_of_path_cm2_V_s": 0.367}, "r²SCAN with spin–orbit coupling": {"sign": "as of holes", "Hall_density_1e22_per_cm3": 6.37, "Hall_density_per_atom": 1.49, "Hall_mobility_for_each_nm_of_path_cm2_V_s": 0.496}}, "by_band_in_r²SCAN_for_equal_paths": {"about": "The bands near the Fermi level, upwards in energy, but for those with next to no part. Two that a screw axis sticks together on a face of the zone count as one.", "bands": [{"percent_of_the_conductivity": 61.8, "part_of_the_mean_Hall_coefficient_1e-10_m3_C": 2.53}, {"percent_of_the_conductivity": 38.2, "part_of_the_mean_Hall_coefficient_1e-10_m3_C": -1.1}]}, "magnetoresistance": {"about": "The rise of the resistivity in a field, in % and to no finer than 0.001, for equal paths. It depends only on the field times the path. A mean is over fields and currents along x, y and z. These values have no lab check.", "transverse_mean": {"r²SCAN": {"100 T nm": 3.2, "1000 T nm": 63.0}, "PBEsol": {"100 T nm": 3.2, "1000 T nm": 63.0}, "LAK": {"100 T nm": 3.4, "1000 T nm": 62.0}, "HSE06": {"100 T nm": 3.2, "1000 T nm": 61.0}, "r²SCAN with spin–orbit coupling": {"100 T nm": 2.9, "1000 T nm": 58.0}}, "longitudinal_mean": {"r²SCAN": {"100 T nm": 1.4, "1000 T nm": 16.0}, "PBEsol": {"100 T nm": 1.2, "1000 T nm": 14.0}, "LAK": {"100 T nm": 1.5, "1000 T nm": 17.0}, "HSE06": {"100 T nm": 1.5, "1000 T nm": 17.0}, "r²SCAN with spin–orbit coupling": {"100 T nm": 1.1, "1000 T nm": 13.0}}, "in_r²SCAN_at_100_T_nm": {"field along x": {"current along x": 1.2, "current along y": 2.0, "current along z": 5.4}, "field along y": {"current along x": 2.0, "current along y": 1.2, "current along z": 5.4}, "field along z": {"current along x": 2.2, "current along y": 2.2, "current along z": 1.7}}}, "Fermi_surface": {"r²SCAN": {"rho_lambda_1e-16_ohm_m2": {"along a": 14.5, "along c": 45.3, "mean": 18.8}, "mean_speed_1e5_m_s": 6.23, "ballistic_conductance_1e15_S_m2": {"(001)": 0.229, "(100)": 0.462, "(110)": 0.473, "(101)": 0.439, "(111)": 0.457}}, "PBEsol": {"rho_lambda_1e-16_ohm_m2": {"along a": 14.7, "along c": 40.4, "mean": 18.7}, "mean_speed_1e5_m_s": 5.95, "ballistic_conductance_1e15_S_m2": {"(001)": 0.241, "(100)": 0.458, "(110)": 0.468, "(101)": 0.438, "(111)": 0.455}}, "LAK": {"rho_lambda_1e-16_ohm_m2": {"along a": 14.3, "along c": 43.4, "mean": 18.4}, "mean_speed_1e5_m_s": 6.3, "ballistic_conductance_1e15_S_m2": {"(001)": 0.237, "(100)": 0.472, "(110)": 0.481, "(101)": 0.448, "(111)": 0.465}}, "HSE06": {"rho_lambda_1e-16_ohm_m2": {"along a": 14.2, "along c": 52.7, "mean": 18.8}, "mean_speed_1e5_m_s": 7.12, "ballistic_conductance_1e15_S_m2": {"(001)": 0.211, "(100)": 0.468, "(110)": 0.477, "(101)": 0.442, "(111)": 0.461}}, "r²SCAN with spin–orbit coupling": {"rho_lambda_1e-16_ohm_m2": {"along a": 15.3, "along c": 46.5, "mean": 19.8}, "mean_speed_1e5_m_s": 6.03, "ballistic_conductance_1e15_S_m2": {"(001)": 0.221, "(100)": 0.436, "(110)": 0.446, "(101)": 0.416, "(111)": 0.432}}}, "at_0_K": {"Hall_coefficient_1e-10_m3_C": {"r²SCAN": {"equal_mean_free_paths": {"field along a": 3.55, "field along c": -2.67, "mean": 1.48}, "equal_relaxation_times": {"field along a": 3.05, "field along c": -2.51, "mean": 1.2}}}, "largest_change_of_a_component_with_finer_meshes_and_sheets_in_r²SCAN": {"equal_mean_free_paths": {"1e-10_m3_C": 0.082, "percent_of_the_largest_component": 2.3}, "equal_relaxation_times": {"1e-10_m3_C": 0.004, "percent_of_the_largest_component": 0.1}}}, "copper_calculated_likewise": {"Hall_coefficient_at_295_K_1e-10_m3_C": {"with_the_phonons'_scattering": {"r²SCAN": -0.399, "PBEsol": -0.389, "RPBE": -0.477}, "equal_mean_free_paths": {"r²SCAN": -0.357, "PBEsol": -0.358, "LAK": -0.35, "HSE06": -0.375}, "equal_relaxation_times": {"r²SCAN": -0.452, "PBEsol": -0.453, "LAK": -0.444, "HSE06": -0.472}}, "transverse_magnetoresistance_at_100_T_nm_percent": {"r²SCAN": 0.027, "PBEsol": 0.027, "LAK": 0.027, "HSE06": 0.028}}, "structure_in_r²SCAN": {"conventional_cell": {"lengths_A": [4.6789, 4.6789, 10.72], "angles_deg": [90.0, 90.0, 90.0]}, "primitive_vectors_A": [[4.6789, 0.0, 0.0], [0.0, 4.6789, 0.0], [0.0, 0.0, 10.72]], "fractional_sites": [["Sr", 0.5, 0.0, 0.2415], ["Sr", 0.0, 0.5, 0.7585], ["Pd", 0.0, 0.0, 0.0], ["Pd", 0.5, 0.5, 0.0], ["Pd", 0.5, 0.0, 0.6274], ["Pd", 0.0, 0.5, 0.3726], ["Sb", 0.0, 0.0, 0.5], ["Sb", 0.5, 0.5, 0.5], ["Sb", 0.5, 0.0, 0.8741], ["Sb", 0.0, 0.5, 0.1259]]}, "notes_on_the_results": {"doubts": ["In HSE06 the program warned of a possible lower state, with a gap or unpaired spins, though true metals can get that warning too. None was searched for.", "In r²SCAN its ρλ differs 3.1-fold between directions, so a polycrystal's Hall coefficient can lie far from this mean.", "In LAK, HSE06 and r²SCAN with spin–orbit coupling the Hall tensor's terms change sharply with energy, which our row of energies may not resolve, so at 295 K it may be 10% off or more."]}, "run_times": ["r²SCAN relaxation of the crystal, with a search for lower electronic states, in our DFT code (10 atoms): 75 s on 32 vCPUs (AMD EPYC).", "r²SCAN Fermi sheets at 295 K, with their orbits in a magnetic field, in our DFT code, in which at least one calculation stopped for want of memory: 70 s on 16 vCPUs (Intel Xeon).", "r²SCAN Fermi sheets at 295 K, with their orbits in a magnetic field, in our DFT code (10 atoms): 78 s on 16 vCPUs (Intel Xeon).", "r²SCAN Fermi sheets at 0 K, with their orbits in a magnetic field, in our DFT code, 2 runs (10 atoms): 59 to 150 s each on 16 vCPUs (Intel Xeon).", "PBEsol Fermi sheets at 295 K, with their orbits in a magnetic field, in our DFT code, in which at least one calculation stopped for want of memory: 78 s on 16 vCPUs (Intel Xeon).", "PBEsol Fermi sheets at 295 K, with their orbits in a magnetic field, in our DFT code (10 atoms): 36 s on 16 vCPUs (AMD EPYC).", "LAK Fermi sheets at 295 K, with their orbits in a magnetic field, in our DFT code, in which at least one calculation stopped for want of memory: 60 s on 16 vCPUs (AMD EPYC).", "LAK Fermi sheets at 295 K, with their orbits in a magnetic field, in our DFT code (10 atoms): 78 s on 16 vCPUs (AMD EPYC 9755).", "HSE06 Fermi sheets at 295 K, with their orbits in a magnetic field, in our DFT code, in which at least one calculation stopped for want of memory: 123 s on 16 vCPUs (Intel Xeon).", "HSE06 Fermi sheets at 295 K, with their orbits in a magnetic field, in our DFT code (10 atoms): 79 s on 16 vCPUs (Intel Xeon).", "r²SCAN with spin–orbit coupling Fermi sheets at 295 K, with their orbits in a magnetic field, in our DFT code, in which at least one calculation stopped for want of memory: 227 s on 16 vCPUs (Intel Xeon).", "r²SCAN with spin–orbit coupling Fermi sheets at 295 K, with their orbits in a magnetic field, in our DFT code (10 atoms): 68 s on 16 vCPUs (AMD EPYC).", "r²SCAN Fermi sheets at 295 K, for the sum over their triangles, in our DFT code (10 atoms): 432 s on 16 vCPUs (Intel Xeon).", "PBEsol Fermi sheets at 295 K, for the sum over their triangles, in our DFT code, 2 runs (10 atoms): 27 to 207 s each on 16 vCPUs (AMD EPYC).", "LAK Fermi sheets at 295 K, for the sum over their triangles, in our DFT code, 2 runs (10 atoms): 49 to 182 s each on 16 vCPUs (AMD EPYC, Intel Xeon).", "HSE06 Fermi sheets at 295 K, for the sum over their triangles, in our DFT code (10 atoms): 51 s on 16 vCPUs (AMD EPYC).", "r²SCAN with spin–orbit coupling Fermi sheets at 295 K, for the sum over their triangles, in our DFT code, 2 runs (10 atoms): 57 to 800 s each on 16 vCPUs (AMD EPYC, Intel Xeon)."]}